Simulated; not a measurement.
{"formula": "AgAlS2", "space_group": "R3m", "property": "spin–orbit splittings at the band edges", "method": {"name": "r²SCAN with spin–orbit coupling", "program": "dft", "known_error": "In our tests on 11 semiconductors with no atom heavier than tellurium, r²SCAN's split-off energies were typically 5% under the measured ones (in Carrier and Wei, arXiv:cond-mat/0403409), while its gaps are usually too narrow, and its spin splittings have had only one test against measurement (Sakano et al., arXiv:1205.3005)."}, "notes": ["The bands, and so the gap, were made self-consistent with spin–orbit coupling, with no atom moved.", "Coordinates of k are in the reciprocal axes of the conventional cell.", "The remaining notes are on the crystal's structure and ground state.", "r²SCAN puts Cu's and Ag's filled d levels too high, so such a compound's gap is typically 0.6 to 1.1 eV too narrow, and can close."], "values": {"r²SCAN_gap_without_the_coupling_eV": 2.17, "r²SCAN_gap_with_the_coupling_eV": 2.16, "valence_top_at": "near k = (0, 0.13, 0.7)", "conduction_bottom_at": "Γ", "valence_spin_splitting_meV": 13, "conduction_spin_splitting_meV": 0, "conduction_spin_splitting_coefficient_α_eV_Å": "under 0.05"}, "measured": ["Measured on AgAlS2 (chalcopyrite, I-42d): band gap 3.13 eV.", "Measured on AgAlS2 (I-42d): band gap 3.13 eV (single crystal, room-temperature gap)."], "structure": {"cell": {"a": 3.517, "c": 20.664}, "sites": [["Ag", "3a", 0, 0, 0], ["Al", "3a", 0, 0, 0.1563], ["S", "3a", 0, 0, 0.4226], ["S", "3a", 0, 0, 0.8832]], "relaxed_in": "r²SCAN", "starting_structure": "a calculated one from the Materials Project"}, "ground_state": {"method": "r²SCAN", "program": "dft", "energy_above_hull_meV_per_atom": 89, "magnetic_order": "none"}, "notes_on_the_results": {"notes": ["Without the coupling, neither edge is a threefold level that lies clear of the other bands, so no split-off energy is given.", "Spins at the valence edge: the band's two branches lie 13 meV apart. The edge is a valley away from the k-points at which time reversal makes them meet, so it has no linear coefficient.", "Spins at the conduction edge: the band's two branches lie within 1 meV of each other. Near Γ they have no splitting that is linear in k, or one with a coefficient under 0.05 eV Å. The fit gives about 0.032, which is too small to be resolved here.", "The remaining notes are on the crystal's structure and ground state.", "The crystal lies 89 meV per atom above another structure of this formula, a measured one (COD 1509153) in space group I-42d."]}, "run_times": {"this_property": ["r²SCAN+SOC single point with band energies (4 atoms, 196 k-points, with a search for the band edges over many further k-points): 16 s on 4 vCPUs (Intel Xeon)."]}}